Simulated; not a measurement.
{"material": "amorphous In₀.₇Ti₀.₃O₁.₆₅ on GaN", "family": "amorphous insulators on GaN and silicon carbide", "design": {"channel": "GaN", "host": "In", "guest": "Ti", "share": 0.3, "nitrogen": 0}, "what": "one periodic stack of amorphous In₀.₇Ti₀.₃O₁.₆₅ and GaN(0001), with two interfaces", "formula": "Ga120In30Ti13H18N120O80", "method": "Quenched from the melt with the learned potential PET-MAD, and partly relaxed in r²SCAN with the channel's inner planes held. The barriers use this stack's line-up, HSE06 edges for the channel, and dielectric-dependent PBE0 edges for the vibrating glass. The channel is two mirrored halves, whose backs are capped with hydrogen and face each other across a gap.", "check_against_measurements": {"summary": "Barriers for holes were compared with 18 photoemission values from three groups, mostly of simple oxides on GaN. A change of insulator within one group's values was 0.63 eV off, against 1.03 eV for predicting no change, but among the metal oxides alone it was hardly better than predicting no change. Barriers for electrons failed the same check (1.6 eV off, no better than no change), and oxynitrides, the interface's own dipole and the other properties are unchecked.", "properties": {"barrier for holes": {"bar": "missed, with an error in a change of 0.63 eV, where 0.5 was allowed and predicting no change gives 1.03", "least_change_taken_as_resolved": "0.65 eV"}}, "failed": {"barrier for electrons": "an error in a change of 1.63 eV, against a bar of 0.50 and 1.60 for predicting no change"}}, "known_limit": "Against 12 measured cases on GaN and SiC, ten of this method's conduction edges were within about 0.8 eV, as often high as low. MgO's was about 3 eV too low, and that of an oxide of Al and Ti 1.5 eV too high. So a change in the barrier for electrons between insulators was no better than predicting none.", "caveats": ["By our own rule, a cell is partly crystallised if its cations' strongest Bragg peak is over half a perfect crystal's. Glassy ones have 0.15 to 0.4 of it, and some lie between.", "The hybrid's gaps of these glasses can miss those of real films by about 2 eV either way. Silica's is 9.9 eV against a measured 8.9 (Afanas'ev and Stesmans, 2000), and MgO's barriers on GaN are 2.3 eV for holes and 0.1 for electrons, against a measured 1.2 and 2.8 (Supardan and colleagues, 2019)."], "quench_ps": 13.8, "partly_crystallised": false, "strongest_bragg_peak_of_the_cations": 0.351, "barriers_ev": {"electrons": -0.781, "holes": 1.259}, "r2scan_gap_at_one_k_point_ev": 1.606, "largest_force_left_ev_angstrom": 0.086, "structure_from_learned_potential": {"lattice_angstrom": [[9.567, 5.524, 0.0], [-9.567, 5.524, 0.0], [0.0, 0.0, 46.331]], "sites_fractional": [["Ga", 0.9984, 0.5014, 0.6043], ["Ga", 0.1656, 0.8341, 0.6075], ["Ga", 0.9974, 0.9985, 0.6069], ["Ga", 0.1643, 0.3325, 0.6042], ["Ga", 0.3311, 0.6664, 0.6071], ["Ga", 0.3267, 0.1638, 0.6052], ["Ga", 0.4993, 0.4996, 0.6046], ["Ga", 0.6652, 0.8296, 0.6051], ["Ga", 0.5002, 0.0008, 0.606], ["Ga", 0.6655, 0.3337, 0.6065], ["Ga", 0.8306, 0.6663, 0.6055], ["Ga", 0.8353, 0.1699, 0.6041], ["N", 0.1662, 0.6685, 0.592], ["N", 0.3329, 0.9986, 0.5921], ["N", 0.1617, 0.1645, 0.5914], ["N", 0.3319, 0.5001, 0.5918], ["N", 0.4991, 0.8331, 0.5925], ["N", 0.497, 0.331, 0.592], ["N", 0.6657, 0.6658, 0.5907], ["N", 0.8316, 0.9989, 0.5919], ["N", 0.6663, 0.1679, 0.5916], ["N", 0.83, 0.4997, 0.5916], ["N", 0.9987, 0.8329, 0.5924], ["N", 0.0002, 0.3355, 0.5905], ["Ga", 0.1671, 0.6675, 0.5501], ["Ga", 0.3331, 0.9993, 0.5501], ["Ga", 0.1658, 0.166, 0.5496], ["Ga", 0.3332, 0.5005, 0.5498], ["Ga", 0.4997, 0.8332, 0.5501], ["Ga", 0.4998, 0.3329, 0.5499], ["Ga", 0.6669, 0.6667, 0.5492], ["Ga", 0.8335, 0.9996, 0.5499], ["Ga", 0.6664, 0.1669, 0.5497], ["Ga", 0.8326, 0.4999, 0.5497], ["Ga", 0.0003, 0.8334, 0.5502], ["Ga", 0.0002, 0.3337, 0.549], ["N", 0.0, 0.5, 0.5357], ["N", 0.1667, 0.8333, 0.5357], ["N", 0.0, 0.0, 0.5357], ["N", 0.1667, 0.3333, 0.5357], ["N", 0.3333, 0.6667, 0.5357], ["N", 0.3333, 0.1667, 0.5357], ["N", 0.5, 0.5, 0.5357], ["N", 0.6667, 0.8333, 0.5357], ["N", 0.5, 0.0, 0.5357], ["N", 0.6667, 0.3333, 0.5357], ["N", 0.8333, 0.6667, 0.5357], ["N", 0.8333, 0.1667, 0.5357], ["Ga", 0.0, 0.5, 0.4935], ["Ga", 0.1667, 0.8333, 0.4935], ["Ga", 0.0, 0.0, 0.4935], ["Ga", 0.1667, 0.3333, 0.4935], ["Ga", 0.3333, 0.6667, 0.4935], ["Ga", 0.3333, 0.1667, 0.4935], ["Ga", 0.5, 0.5, 0.4935], ["Ga", 0.6667, 0.8333, 0.4935], ["Ga", 0.5, 0.0, 0.4935], ["Ga", 0.6667, 0.3333, 0.4935], ["Ga", 0.8333, 0.6667, 0.4935], ["Ga", 0.8333, 0.1667, 0.4935], ["N", 0.1667, 0.6667, 0.4797], ["N", 0.3333, 1.0, 0.4797], ["N", 0.1667, 0.1667, 0.4797], ["N", 0.3333, 0.5, 0.4797], ["N", 0.5, 0.8333, 0.4797], ["N", 0.5, 0.3333, 0.4797], ["N", 0.6667, 0.6667, 0.4797], ["N", 0.8333, 1.0, 0.4797], ["N", 0.6667, 0.1667, 0.4797], ["N", 0.8333, 0.5, 0.4797], ["N", 0.0, 0.8333, 0.4797], ["N", 1.0, 0.3333, 0.4797], ["Ga", 0.1667, 0.6667, 0.4374], ["Ga", 0.3333, 1.0, 0.4374], ["Ga", 0.1667, 0.1667, 0.4374], ["Ga", 0.3333, 0.5, 0.4374], ["Ga", 0.5, 0.8333, 0.4374], ["Ga", 0.5, 0.3333, 0.4374], ["Ga", 0.6667, 0.6667, 0.4374], ["Ga", 0.8333, 1.0, 0.4374], ["Ga", 0.6667, 0.1667, 0.4374], ["Ga", 0.8333, 0.5, 0.4374], ["Ga", 0.0, 0.8333, 0.4374], ["Ga", 1.0, 0.3333, 0.4374], ["N", 0.0, 0.5, 0.4236], ["N", 0.1667, 0.8333, 0.4236], ["N", 0.0, 0.0, 0.4236], ["N", 0.1667, 0.3333, 0.4236], ["N", 0.3333, 0.6667, 0.4236], ["N", 0.3333, 0.1667, 0.4236], ["N", 0.5, 0.5, 0.4236], ["N", 0.6667, 0.8333, 0.4236], ["N", 0.5, 0.0, 0.4236], ["N", 0.6667, 0.3333, 0.4236], ["N", 0.8333, 0.6667, 0.4236], ["N", 0.8333, 0.1667, 0.4236], ["Ga", 0.0, 0.5, 0.3814], ["Ga", 0.1667, 0.8333, 0.3814], ["Ga", 0.0, 0.0, 0.3814], ["Ga", 0.1667, 0.3333, 0.3814], ["Ga", 0.3333, 0.6667, 0.3814], ["Ga", 0.3333, 0.1667, 0.3814], ["Ga", 0.5, 0.5, 0.3814], ["Ga", 0.6667, 0.8333, 0.3814], ["Ga", 0.5, 0.0, 0.3814], ["Ga", 0.6667, 0.3333, 0.3814], ["Ga", 0.8333, 0.6667, 0.3814], ["Ga", 0.8333, 0.1667, 0.3814], ["N", 0.1667, 0.6667, 0.3675], ["N", 0.3333, 1.0, 0.3675], ["N", 0.1667, 0.1667, 0.3675], ["N", 0.3333, 0.5, 0.3675], ["N", 0.5, 0.8333, 0.3675], ["N", 0.5, 0.3333, 0.3675], ["N", 0.6667, 0.6667, 0.3675], ["N", 0.8333, 1.0, 0.3675], ["N", 0.6667, 0.1667, 0.3675], ["N", 0.8333, 0.5, 0.3675], ["N", 0.0, 0.8333, 0.3675], ["N", 1.0, 0.3333, 0.3675], ["H", 0.3333, 1.0, 0.3455], ["H", 0.1667, 0.1667, 0.3455], ["H", 0.3333, 0.5, 0.3455], ["H", 0.5, 0.8333, 0.3455], ["H", 0.6667, 0.6667, 0.3455], ["H", 0.6667, 0.1667, 0.3455], ["H", 0.8333, 0.5, 0.3455], ["H", 0.0, 0.8333, 0.3455], ["H", 1.0, 0.3333, 0.3455], ["Ga", 0.0032, 0.5042, 0.9994], ["Ga", 0.1703, 0.8372, 0.0005], ["Ga", 0.0013, 0.0025, 0.0005], ["Ga", 0.1709, 0.338, 0.0001], ["Ga", 0.3334, 0.6696, 0.9997], ["Ga", 0.3378, 0.1672, 0.0008], ["Ga", 0.5046, 0.5038, 0.0006], ["Ga", 0.67, 0.8364, 0.001], ["Ga", 0.5012, 0.0016, 0.9985], ["Ga", 0.6705, 0.333, 0.9998], ["Ga", 0.8362, 0.6696, 0.001], ["Ga", 0.8356, 0.1669, 0.9999], ["N", 0.1677, 0.6695, 0.0142], ["N", 0.3365, 0.0008, 0.0145], ["N", 0.1703, 0.1704, 0.0136], ["N", 0.3367, 0.504, 0.0138], ["N", 0.501, 0.8352, 0.0132], ["N", 0.5043, 0.336, 0.0138], ["N", 0.6699, 0.6699, 0.0144], ["N", 0.8365, 0.0032, 0.0149], ["N", 0.6687, 0.1657, 0.0136], ["N", 0.8359, 0.5015, 0.0136], ["N", 0.0041, 0.8373, 0.014], ["N", 0.0022, 0.336, 0.0132], ["Ga", 0.1668, 0.6669, 0.056], ["Ga", 0.3341, 0.9999, 0.0561], ["Ga", 0.1672, 0.1672, 0.0558], ["Ga", 0.3338, 0.5007, 0.0558], ["Ga", 0.4999, 0.8339, 0.0555], ["Ga", 0.5008, 0.3337, 0.0558], ["Ga", 0.6671, 0.6672, 0.0562], ["Ga", 0.8339, 0.0007, 0.0563], ["Ga", 0.6667, 0.1661, 0.0556], ["Ga", 0.8338, 0.4999, 0.0557], ["Ga", 0.001, 0.8342, 0.056], ["Ga", 0.0002, 0.3337, 0.0556], ["N", 0.0, 0.5, 0.0699], ["N", 0.1667, 0.8333, 0.0699], ["N", 0.0, 0.0, 0.0699], ["N", 0.1667, 0.3333, 0.0699], ["N", 0.3333, 0.6667, 0.0699], ["N", 0.3333, 0.1667, 0.0699], ["N", 0.5, 0.5, 0.0699], ["N", 0.6667, 0.8333, 0.0699], ["N", 0.5, 0.0, 0.0699], ["N", 0.6667, 0.3333, 0.0699], ["N", 0.8333, 0.6667, 0.0699], ["N", 0.8333, 0.1667, 0.0699], ["Ga", 0.0, 0.5, 0.1121], ["Ga", 0.1667, 0.8333, 0.1121], ["Ga", 0.0, 0.0, 0.1121], ["Ga", 0.1667, 0.3333, 0.1121], ["Ga", 0.3333, 0.6667, 0.1121], ["Ga", 0.3333, 0.1667, 0.1121], ["Ga", 0.5, 0.5, 0.1121], ["Ga", 0.6667, 0.8333, 0.1121], ["Ga", 0.5, 0.0, 0.1121], ["Ga", 0.6667, 0.3333, 0.1121], ["Ga", 0.8333, 0.6667, 0.1121], ["Ga", 0.8333, 0.1667, 0.1121], ["N", 0.1667, 0.6667, 0.1259], ["N", 0.3333, 1.0, 0.1259], ["N", 0.1667, 0.1667, 0.1259], ["N", 0.3333, 0.5, 0.1259], ["N", 0.5, 0.8333, 0.1259], ["N", 0.5, 0.3333, 0.1259], ["N", 0.6667, 0.6667, 0.1259], ["N", 0.8333, 1.0, 0.1259], ["N", 0.6667, 0.1667, 0.1259], ["N", 0.8333, 0.5, 0.1259], ["N", 0.0, 0.8333, 0.1259], ["N", 1.0, 0.3333, 0.1259], ["Ga", 0.1667, 0.6667, 0.1682], ["Ga", 0.3333, 1.0, 0.1682], ["Ga", 0.1667, 0.1667, 0.1682], ["Ga", 0.3333, 0.5, 0.1682], ["Ga", 0.5, 0.8333, 0.1682], ["Ga", 0.5, 0.3333, 0.1682], ["Ga", 0.6667, 0.6667, 0.1682], ["Ga", 0.8333, 1.0, 0.1682], ["Ga", 0.6667, 0.1667, 0.1682], ["Ga", 0.8333, 0.5, 0.1682], ["Ga", 0.0, 0.8333, 0.1682], ["Ga", 1.0, 0.3333, 0.1682], ["N", 0.0, 0.5, 0.182], ["N", 0.1667, 0.8333, 0.182], ["N", 0.0, 0.0, 0.182], ["N", 0.1667, 0.3333, 0.182], ["N", 0.3333, 0.6667, 0.182], ["N", 0.3333, 0.1667, 0.182], ["N", 0.5, 0.5, 0.182], ["N", 0.6667, 0.8333, 0.182], ["N", 0.5, 0.0, 0.182], ["N", 0.6667, 0.3333, 0.182], ["N", 0.8333, 0.6667, 0.182], ["N", 0.8333, 0.1667, 0.182], ["Ga", 0.0, 0.5, 0.2242], ["Ga", 0.1667, 0.8333, 0.2242], ["Ga", 0.0, 0.0, 0.2242], ["Ga", 0.1667, 0.3333, 0.2242], ["Ga", 0.3333, 0.6667, 0.2242], ["Ga", 0.3333, 0.1667, 0.2242], ["Ga", 0.5, 0.5, 0.2242], ["Ga", 0.6667, 0.8333, 0.2242], ["Ga", 0.5, 0.0, 0.2242], ["Ga", 0.6667, 0.3333, 0.2242], ["Ga", 0.8333, 0.6667, 0.2242], ["Ga", 0.8333, 0.1667, 0.2242], ["N", 0.1667, 0.6667, 0.238], ["N", 0.3333, 1.0, 0.238], ["N", 0.1667, 0.1667, 0.238], ["N", 0.3333, 0.5, 0.238], ["N", 0.5, 0.8333, 0.238], ["N", 0.5, 0.3333, 0.238], ["N", 0.6667, 0.6667, 0.238], ["N", 0.8333, 1.0, 0.238], ["N", 0.6667, 0.1667, 0.238], ["N", 0.8333, 0.5, 0.238], ["N", 0.0, 0.8333, 0.238], ["N", 1.0, 0.3333, 0.238], ["H", 0.3333, 1.0, 0.2601], ["H", 0.1667, 0.1667, 0.2601], ["H", 0.3333, 0.5, 0.2601], ["H", 0.5, 0.8333, 0.2601], ["H", 0.6667, 0.6667, 0.2601], ["H", 0.6667, 0.1667, 0.2601], ["H", 0.8333, 0.5, 0.2601], ["H", 0.0, 0.8333, 0.2601], ["H", 1.0, 0.3333, 0.2601], ["O", 0.5969, 0.039, 0.8579], ["In", 0.0696, 0.7175, 0.8361], ["O", 0.934, 0.91, 0.7639], ["In", 0.4973, 0.7695, 0.8035], ["O", 0.8419, 0.1673, 0.9593], ["O", 0.3418, 0.8312, 0.7064], ["O", 0.6939, 0.9429, 0.7961], ["O", 0.1514, 0.3285, 0.6444], ["O", 0.8508, 0.6856, 0.962], ["O", 0.2745, 0.5014, 0.8587], ["In", 0.1437, 0.1592, 0.6725], ["O", 0.3108, 0.8278, 0.9141], ["O", 0.5071, 0.5918, 0.8123], ["O", 0.1923, 0.8043, 0.7533], ["O", 0.8497, 0.332, 0.9095], ["O", 0.1571, 0.8298, 0.647], ["Ti", 0.3983, 0.4449, 0.8388], ["O", 0.6579, 0.3345, 0.6465], ["O", 0.1513, 0.493, 0.6883], ["O", 0.3951, 0.6715, 0.7614], ["Ti", 0.3517, 0.9661, 0.7346], ["In", 0.9921, 0.8335, 0.6728], ["Ti", 0.3354, 0.9875, 0.9338], ["O", 0.181, 0.3479, 0.9594], ["In", 0.5394, 0.3613, 0.9369], ["O", 0.0498, 0.8716, 0.8156], ["Ti", 0.8306, 0.9779, 0.9383], ["In", 0.991, 0.1181, 0.8713], ["In", 0.0117, 0.3445, 0.9356], ["In", 0.6696, 0.1571, 0.9332], ["Ti", 0.0014, 0.3478, 0.6663], ["O", 0.6723, 0.8245, 0.6455], ["In", 0.8387, 0.4356, 0.7701], ["O", 0.8272, 0.8426, 0.9121], ["In", 0.2212, 0.1039, 0.82], ["O", 0.2398, 0.3224, 0.7462], ["In", 0.5033, 0.794, 0.7239], ["O", 0.9983, 0.5333, 0.8579], ["O", 0.5099, 0.5264, 0.6439], ["O", 0.3288, 0.3205, 0.6886], ["O", 0.9968, 0.0178, 0.9608], ["O", 0.6814, 0.9731, 0.7062], ["Ti", 0.6487, 0.663, 0.6683], ["In", 0.7388, 0.2278, 0.8426], ["O", 0.2517, 0.7722, 0.859], ["O", 0.3574, 0.0681, 0.8454], ["O", 0.7254, 0.3819, 0.8632], ["O", 0.3493, 0.3184, 0.809], ["In", 0.8445, 0.944, 0.7226], ["O", 0.3069, 0.1481, 0.6444], ["O", 0.698, 0.8677, 0.9622], ["O", 0.8225, 0.6026, 0.7529], ["O", 0.2143, 0.5075, 0.7999], ["O", 0.6738, 0.3219, 0.9603], ["In", 0.3917, 0.2762, 0.7271], ["In", 0.6528, 0.8674, 0.8794], ["O", 0.8524, 0.1795, 0.6438], ["In", 0.48, 0.1705, 0.665], ["O", 0.0654, 0.1291, 0.801], ["O", 0.3384, 0.1542, 0.9613], ["O", 0.2833, 0.0835, 0.7539], ["In", 0.1848, 0.6199, 0.7667], ["In", 0.1019, 0.1198, 0.7556], ["Ti", 0.9229, 0.2925, 0.7244], ["O", 0.2243, 0.0338, 0.9113], ["O", 0.8338, 0.9341, 0.8526], ["In", 0.3675, 0.5288, 0.9352], ["O", 0.1921, 0.8386, 0.96], ["In", 0.1797, 0.1668, 0.9378], ["O", 0.0284, 0.519, 0.9596], ["In", 0.0873, 0.4302, 0.8343], ["In", 0.7004, 0.0977, 0.7692], ["O", 0.5098, 0.6508, 0.6938], ["In", 0.8778, 0.9487, 0.8075], ["Ti", 0.8536, 0.4743, 0.8896], ["O", 0.6591, 0.5133, 0.6948], ["O", 0.797, 0.7727, 0.6959], ["Ti", 0.3209, 0.6623, 0.8805], ["O", 0.9976, 0.994, 0.6468], ["O", 0.6649, 0.7569, 0.7434], ["O", 0.5138, 0.5113, 0.9609], ["O", 0.0195, 0.449, 0.7472], ["O", 0.0112, 0.6083, 0.795], ["O", 0.9821, 0.4854, 0.6438], ["O", 0.1884, 0.544, 0.9113], ["In", 0.1896, 0.6952, 0.6746], ["O", 0.7227, 0.0191, 0.9111], ["O", 0.5302, 0.4618, 0.7487], ["Ti", 0.8574, 0.6953, 0.9247], ["O", 0.3237, 0.6601, 0.6464], ["O", 0.897, 0.1304, 0.7482], ["O", 0.4781, 0.7782, 0.8522], ["O", 0.8618, 0.346, 0.6913], ["O", 0.9337, 0.2422, 0.8477], ["O", 0.0124, 0.168, 0.9143], ["Ti", 0.6818, 0.6086, 0.7303], ["In", 0.6895, 0.0077, 0.6634], ["O", 0.8123, 0.6614, 0.6456], ["O", 0.498, 0.1653, 0.9127], ["O", 0.3583, 0.3408, 0.916], ["O", 0.4341, 0.1264, 0.7077], ["O", 0.3986, 0.888, 0.8075], ["O", 0.4997, 0.9722, 0.7518], ["O", 0.7559, 0.267, 0.799], ["O", 0.9945, 0.2194, 0.6952], ["O", 0.3147, 0.6619, 0.9599], ["O", 0.1934, 0.1898, 0.8589], ["In", 0.3714, 0.4675, 0.7758], ["O", 0.9977, 0.6633, 0.9112], ["Ti", 0.1731, 0.6807, 0.9375], ["In", 0.0098, 0.7775, 0.7699], ["In", 0.3313, 0.496, 0.6703], ["O", 0.4924, 0.0129, 0.9587], ["O", 0.4878, 0.4021, 0.8626], ["O", 0.5203, 0.0182, 0.6462], ["Ti", 0.4155, 0.9338, 0.8442], ["In", 0.8213, 0.4974, 0.6722], ["O", 0.4717, 0.6858, 0.902], ["In", 0.3686, 0.2002, 0.8818], ["O", 0.7262, 0.522, 0.9109], ["O", 0.0573, 0.0097, 0.7076], ["O", 0.7509, 0.2641, 0.7412], ["O", 0.999, 0.6674, 0.6924]]}, "structure_after_r2scan": {"lattice_angstrom": [[9.567, 5.524, 0.0], [-9.567, 5.524, 0.0], [0.0, 0.0, 46.331]], "sites_fractional": [["Ga", 0.9967, 0.4999, 0.6044], ["Ga", 0.1636, 0.8327, 0.6075], ["Ga", 0.9957, 0.9969, 0.6067], ["Ga", 0.1624, 0.331, 0.6041], ["Ga", 0.3292, 0.665, 0.607], ["Ga", 0.3251, 0.1625, 0.6052], ["Ga", 0.4976, 0.4983, 0.6045], ["Ga", 0.6638, 0.8287, 0.6049], ["Ga", 0.4983, 0.9994, 0.6058], ["Ga", 0.6632, 0.3317, 0.6063], ["Ga", 0.8286, 0.6647, 0.6055], ["Ga", 0.8334, 0.1684, 0.6037], ["N", 0.1644, 0.6672, 0.5921], ["N", 0.331, 0.9973, 0.5922], ["N", 0.1601, 0.1633, 0.5914], ["N", 0.3302, 0.4989, 0.5918], ["N", 0.4975, 0.8318, 0.5925], ["N", 0.4955, 0.3299, 0.5921], ["N", 0.6641, 0.6647, 0.5908], ["N", 0.8302, 0.9978, 0.5919], ["N", 0.6646, 0.1666, 0.5916], ["N", 0.8284, 0.4984, 0.5919], ["N", 0.9968, 0.8314, 0.5924], ["N", 0.9987, 0.3346, 0.5906], ["Ga", 0.1668, 0.6674, 0.5501], ["Ga", 0.3329, 0.9992, 0.55], ["Ga", 0.1656, 0.1659, 0.5495], ["Ga", 0.333, 0.5004, 0.5497], ["Ga", 0.4995, 0.8331, 0.55], ["Ga", 0.4996, 0.3328, 0.5498], ["Ga", 0.6668, 0.6666, 0.5492], ["Ga", 0.8334, 0.9995, 0.5497], ["Ga", 0.6661, 0.1668, 0.5496], ["Ga", 0.8324, 0.4998, 0.5497], ["Ga", 1.0, 0.8332, 0.5502], ["Ga", 0.0001, 0.3338, 0.549], ["N", 0.0, 0.5, 0.5357], ["N", 0.1667, 0.8333, 0.5357], ["N", 0.0, 0.0, 0.5357], ["N", 0.1667, 0.3333, 0.5357], ["N", 0.3333, 0.6667, 0.5357], ["N", 0.3333, 0.1667, 0.5357], ["N", 0.5, 0.5, 0.5357], ["N", 0.6667, 0.8333, 0.5357], ["N", 0.5, 0.0, 0.5357], ["N", 0.6667, 0.3333, 0.5357], ["N", 0.8333, 0.6667, 0.5357], ["N", 0.8333, 0.1667, 0.5357], ["Ga", 0.0, 0.5, 0.4935], ["Ga", 0.1667, 0.8333, 0.4935], ["Ga", 0.0, 0.0, 0.4935], ["Ga", 0.1667, 0.3333, 0.4935], ["Ga", 0.3333, 0.6667, 0.4935], ["Ga", 0.3333, 0.1667, 0.4935], ["Ga", 0.5, 0.5, 0.4935], ["Ga", 0.6667, 0.8333, 0.4935], ["Ga", 0.5, 0.0, 0.4935], ["Ga", 0.6667, 0.3333, 0.4935], ["Ga", 0.8333, 0.6667, 0.4935], ["Ga", 0.8333, 0.1667, 0.4935], ["N", 0.1667, 0.6667, 0.4797], ["N", 0.3333, 1.0, 0.4797], ["N", 0.1667, 0.1667, 0.4797], ["N", 0.3333, 0.5, 0.4797], ["N", 0.5, 0.8333, 0.4797], ["N", 0.5, 0.3333, 0.4797], ["N", 0.6667, 0.6667, 0.4797], ["N", 0.8333, 1.0, 0.4797], ["N", 0.6667, 0.1667, 0.4797], ["N", 0.8333, 0.5, 0.4797], ["N", 0.0, 0.8333, 0.4797], ["N", 1.0, 0.3333, 0.4797], ["Ga", 0.1667, 0.6667, 0.4374], ["Ga", 0.3333, 1.0, 0.4374], ["Ga", 0.1667, 0.1667, 0.4374], ["Ga", 0.3333, 0.5, 0.4374], ["Ga", 0.5, 0.8333, 0.4374], ["Ga", 0.5, 0.3333, 0.4374], ["Ga", 0.6667, 0.6667, 0.4374], ["Ga", 0.8333, 1.0, 0.4374], ["Ga", 0.6667, 0.1667, 0.4374], ["Ga", 0.8333, 0.5, 0.4374], ["Ga", 0.0, 0.8333, 0.4374], ["Ga", 1.0, 0.3333, 0.4374], ["N", 0.0, 0.5, 0.4236], ["N", 0.1667, 0.8333, 0.4236], ["N", 0.0, 0.0, 0.4236], ["N", 0.1667, 0.3333, 0.4236], ["N", 0.3333, 0.6667, 0.4236], ["N", 0.3333, 0.1667, 0.4236], ["N", 0.5, 0.5, 0.4236], ["N", 0.6667, 0.8333, 0.4236], ["N", 0.5, 0.0, 0.4236], ["N", 0.6667, 0.3333, 0.4236], ["N", 0.8333, 0.6667, 0.4236], ["N", 0.8333, 0.1667, 0.4236], ["Ga", 0.0, 0.5, 0.3814], ["Ga", 0.1667, 0.8333, 0.3814], ["Ga", 0.0, 0.0, 0.3814], ["Ga", 0.1667, 0.3333, 0.3814], ["Ga", 0.3333, 0.6667, 0.3814], ["Ga", 0.3333, 0.1667, 0.3814], ["Ga", 0.5, 0.5, 0.3814], ["Ga", 0.6667, 0.8333, 0.3814], ["Ga", 0.5, 0.0, 0.3814], ["Ga", 0.6667, 0.3333, 0.3814], ["Ga", 0.8333, 0.6667, 0.3814], ["Ga", 0.8333, 0.1667, 0.3814], ["N", 0.1667, 0.6667, 0.3675], ["N", 0.3333, 1.0, 0.3675], ["N", 0.1667, 0.1667, 0.3675], ["N", 0.3333, 0.5, 0.3675], ["N", 0.5, 0.8333, 0.3675], ["N", 0.5, 0.3333, 0.3675], ["N", 0.6667, 0.6667, 0.3675], ["N", 0.8333, 1.0, 0.3675], ["N", 0.6667, 0.1667, 0.3675], ["N", 0.8333, 0.5, 0.3675], ["N", 0.0, 0.8333, 0.3675], ["N", 1.0, 0.3333, 0.3675], ["H", 0.3333, 1.0, 0.3455], ["H", 0.1667, 0.1667, 0.3455], ["H", 0.3333, 0.5, 0.3455], ["H", 0.5, 0.8333, 0.3455], ["H", 0.6667, 0.6667, 0.3455], ["H", 0.6667, 0.1667, 0.3455], ["H", 0.8333, 0.5, 0.3455], ["H", 0.0, 0.8333, 0.3455], ["H", 1.0, 0.3333, 0.3455], ["Ga", 0.0035, 0.5033, 0.9995], ["Ga", 0.17, 0.8356, 0.0007], ["Ga", 0.0018, 0.0023, 0.0011], ["Ga", 0.1717, 0.3374, 0.0002], ["Ga", 0.3338, 0.6686, 0.9994], ["Ga", 0.3382, 0.1664, 0.0009], ["Ga", 0.505, 0.503, 0.0004], ["Ga", 0.6709, 0.8358, 0.0006], ["Ga", 0.5014, 0.0009, 0.9987], ["Ga", 0.6707, 0.3323, 0.9996], ["Ga", 0.8365, 0.6684, 0.001], ["Ga", 0.8357, 0.1659, 0.9999], ["N", 0.1686, 0.6687, 0.0142], ["N", 0.3365, 0.9997, 0.0144], ["N", 0.1712, 0.1701, 0.0137], ["N", 0.3375, 0.5037, 0.0136], ["N", 0.5018, 0.8344, 0.0129], ["N", 0.5048, 0.3354, 0.0137], ["N", 0.6704, 0.6693, 0.0142], ["N", 0.8363, 0.0023, 0.0149], ["N", 0.6689, 0.1652, 0.0136], ["N", 0.8363, 0.5004, 0.0136], ["N", 0.0042, 0.8364, 0.0139], ["N", 0.0027, 0.3351, 0.0131], ["Ga", 0.1669, 0.6668, 0.056], ["Ga", 0.334, 0.9998, 0.0561], ["Ga", 0.1674, 0.1674, 0.0559], ["Ga", 0.3339, 0.5008, 0.0558], ["Ga", 0.5, 0.8337, 0.0554], ["Ga", 0.5009, 0.3338, 0.0558], ["Ga", 0.6671, 0.6671, 0.0561], ["Ga", 0.8336, 0.0006, 0.0564], ["Ga", 0.6667, 0.1661, 0.0557], ["Ga", 0.8337, 0.4997, 0.0558], ["Ga", 0.0008, 0.8339, 0.0561], ["Ga", 0.0002, 0.3335, 0.0556], ["N", 0.0, 0.5, 0.0699], ["N", 0.1667, 0.8333, 0.0699], ["N", 0.0, 0.0, 0.0699], ["N", 0.1667, 0.3333, 0.0699], ["N", 0.3333, 0.6667, 0.0699], ["N", 0.3333, 0.1667, 0.0699], ["N", 0.5, 0.5, 0.0699], ["N", 0.6667, 0.8333, 0.0699], ["N", 0.5, 0.0, 0.0699], ["N", 0.6667, 0.3333, 0.0699], ["N", 0.8333, 0.6667, 0.0699], ["N", 0.8333, 0.1667, 0.0699], ["Ga", 0.0, 0.5, 0.1121], ["Ga", 0.1667, 0.8333, 0.1121], ["Ga", 0.0, 0.0, 0.1121], ["Ga", 0.1667, 0.3333, 0.1121], ["Ga", 0.3333, 0.6667, 0.1121], ["Ga", 0.3333, 0.1667, 0.1121], ["Ga", 0.5, 0.5, 0.1121], ["Ga", 0.6667, 0.8333, 0.1121], ["Ga", 0.5, 0.0, 0.1121], ["Ga", 0.6667, 0.3333, 0.1121], ["Ga", 0.8333, 0.6667, 0.1121], ["Ga", 0.8333, 0.1667, 0.1121], ["N", 0.1667, 0.6667, 0.1259], ["N", 0.3333, 1.0, 0.1259], ["N", 0.1667, 0.1667, 0.1259], ["N", 0.3333, 0.5, 0.1259], ["N", 0.5, 0.8333, 0.1259], ["N", 0.5, 0.3333, 0.1259], ["N", 0.6667, 0.6667, 0.1259], ["N", 0.8333, 1.0, 0.1259], ["N", 0.6667, 0.1667, 0.1259], ["N", 0.8333, 0.5, 0.1259], ["N", 0.0, 0.8333, 0.1259], ["N", 1.0, 0.3333, 0.1259], ["Ga", 0.1667, 0.6667, 0.1682], ["Ga", 0.3333, 1.0, 0.1682], ["Ga", 0.1667, 0.1667, 0.1682], ["Ga", 0.3333, 0.5, 0.1682], ["Ga", 0.5, 0.8333, 0.1682], ["Ga", 0.5, 0.3333, 0.1682], ["Ga", 0.6667, 0.6667, 0.1682], ["Ga", 0.8333, 1.0, 0.1682], ["Ga", 0.6667, 0.1667, 0.1682], ["Ga", 0.8333, 0.5, 0.1682], ["Ga", 0.0, 0.8333, 0.1682], ["Ga", 1.0, 0.3333, 0.1682], ["N", 0.0, 0.5, 0.182], ["N", 0.1667, 0.8333, 0.182], ["N", 0.0, 0.0, 0.182], ["N", 0.1667, 0.3333, 0.182], ["N", 0.3333, 0.6667, 0.182], ["N", 0.3333, 0.1667, 0.182], ["N", 0.5, 0.5, 0.182], ["N", 0.6667, 0.8333, 0.182], ["N", 0.5, 0.0, 0.182], ["N", 0.6667, 0.3333, 0.182], ["N", 0.8333, 0.6667, 0.182], ["N", 0.8333, 0.1667, 0.182], ["Ga", 0.0, 0.5, 0.2242], ["Ga", 0.1667, 0.8333, 0.2242], ["Ga", 0.0, 0.0, 0.2242], ["Ga", 0.1667, 0.3333, 0.2242], ["Ga", 0.3333, 0.6667, 0.2242], ["Ga", 0.3333, 0.1667, 0.2242], ["Ga", 0.5, 0.5, 0.2242], ["Ga", 0.6667, 0.8333, 0.2242], ["Ga", 0.5, 0.0, 0.2242], ["Ga", 0.6667, 0.3333, 0.2242], ["Ga", 0.8333, 0.6667, 0.2242], ["Ga", 0.8333, 0.1667, 0.2242], ["N", 0.1667, 0.6667, 0.238], ["N", 0.3333, 1.0, 0.238], ["N", 0.1667, 0.1667, 0.238], ["N", 0.3333, 0.5, 0.238], ["N", 0.5, 0.8333, 0.238], ["N", 0.5, 0.3333, 0.238], ["N", 0.6667, 0.6667, 0.238], ["N", 0.8333, 1.0, 0.238], ["N", 0.6667, 0.1667, 0.238], ["N", 0.8333, 0.5, 0.238], ["N", 0.0, 0.8333, 0.238], ["N", 1.0, 0.3333, 0.238], ["H", 0.3333, 1.0, 0.2601], ["H", 0.1667, 0.1667, 0.2601], ["H", 0.3333, 0.5, 0.2601], ["H", 0.5, 0.8333, 0.2601], ["H", 0.6667, 0.6667, 0.2601], ["H", 0.6667, 0.1667, 0.2601], ["H", 0.8333, 0.5, 0.2601], ["H", 0.0, 0.8333, 0.2601], ["H", 1.0, 0.3333, 0.2601], ["O", 0.5786, 0.0206, 0.8565], ["In", 0.0517, 0.7013, 0.836], ["O", 0.921, 0.9017, 0.7643], ["In", 0.4881, 0.7621, 0.802], ["O", 0.8399, 0.1628, 0.9594], ["O", 0.332, 0.8243, 0.7066], ["O", 0.6832, 0.9376, 0.7963], ["O", 0.1467, 0.3249, 0.6444], ["O", 0.8526, 0.6771, 0.9619], ["O", 0.2614, 0.4838, 0.858], ["In", 0.1385, 0.1547, 0.6724], ["O", 0.307, 0.8251, 0.9143], ["O", 0.5033, 0.5858, 0.8104], ["O", 0.1804, 0.7981, 0.7534], ["O", 0.8461, 0.3251, 0.9101], ["O", 0.1513, 0.8254, 0.647], ["Ti", 0.3961, 0.444, 0.8375], ["O", 0.6534, 0.3305, 0.6464], ["O", 0.1447, 0.4865, 0.6885], ["O", 0.3827, 0.6619, 0.7609], ["Ti", 0.3407, 0.9575, 0.7349], ["In", 0.9863, 0.8288, 0.6729], ["Ti", 0.3357, 0.9851, 0.934], ["O", 0.1817, 0.3462, 0.9594], ["In", 0.5383, 0.3576, 0.9365], ["O", 0.0334, 0.8591, 0.8162], ["Ti", 0.8347, 0.9729, 0.9382], ["In", 0.971, 0.0927, 0.8737], ["In", 0.0104, 0.3411, 0.9359], ["In", 0.6691, 0.1514, 0.9334], ["Ti", 0.9959, 0.3429, 0.666], ["O", 0.6684, 0.8223, 0.6455], ["In", 0.8279, 0.4276, 0.7701], ["O", 0.8523, 0.8491, 0.9129], ["In", 0.2053, 0.0924, 0.8206], ["O", 0.2272, 0.3126, 0.746], ["In", 0.4932, 0.7873, 0.7236], ["O", 0.9794, 0.5129, 0.8565], ["O", 0.5056, 0.5236, 0.6439], ["O", 0.3219, 0.3162, 0.6889], ["O", 0.9982, 0.0178, 0.9615], ["O", 0.6722, 0.9666, 0.7062], ["Ti", 0.6441, 0.6612, 0.6678], ["In", 0.7264, 0.2126, 0.8426], ["O", 0.2338, 0.7561, 0.8591], ["O", 0.3479, 0.0576, 0.8443], ["O", 0.7052, 0.3567, 0.8654], ["O", 0.3313, 0.3096, 0.8097], ["In", 0.8342, 0.936, 0.7227], ["O", 0.3038, 0.1465, 0.6445], ["O", 0.7001, 0.8605, 0.9616], ["O", 0.8093, 0.5938, 0.753], ["O", 0.2003, 0.496, 0.7999], ["O", 0.672, 0.3183, 0.9601], ["In", 0.3802, 0.2671, 0.7272], ["In", 0.6313, 0.8678, 0.8774], ["O", 0.8481, 0.1768, 0.6436], ["In", 0.4754, 0.1667, 0.6653], ["O", 0.0521, 0.1207, 0.8011], ["O", 0.3388, 0.1521, 0.9614], ["O", 0.2727, 0.0755, 0.7542], ["In", 0.175, 0.6156, 0.7676], ["In", 0.0901, 0.1108, 0.7559], ["Ti", 0.9178, 0.2891, 0.7242], ["O", 0.222, 0.0285, 0.912], ["O", 0.8137, 0.9166, 0.8526], ["In", 0.3664, 0.5258, 0.9349], ["O", 0.1895, 0.833, 0.9602], ["In", 0.1801, 0.1652, 0.938], ["O", 0.0289, 0.5166, 0.9597], ["In", 0.0722, 0.4052, 0.8338], ["In", 0.6931, 0.0918, 0.7686], ["O", 0.5048, 0.6454, 0.6939], ["In", 0.8657, 0.9391, 0.8081], ["Ti", 0.843, 0.4607, 0.8891], ["O", 0.6516, 0.5068, 0.695], ["O", 0.7897, 0.7663, 0.6961], ["Ti", 0.3063, 0.645, 0.8793], ["O", 0.9931, 0.9899, 0.6467], ["O", 0.6536, 0.7496, 0.7434], ["O", 0.5123, 0.5074, 0.9606], ["O", 0.0108, 0.444, 0.7475], ["O", 0.9986, 0.6012, 0.7946], ["O", 0.9789, 0.4831, 0.6441], ["O", 0.1839, 0.5369, 0.9109], ["In", 0.1812, 0.6883, 0.6744], ["O", 0.7244, 0.0121, 0.91], ["O", 0.5173, 0.4532, 0.7488], ["Ti", 0.8631, 0.6912, 0.9247], ["O", 0.3176, 0.6554, 0.6464], ["O", 0.8885, 0.1241, 0.7478], ["O", 0.4583, 0.761, 0.8501], ["O", 0.856, 0.3416, 0.6913], ["O", 0.9184, 0.2213, 0.8489], ["O", 0.0105, 0.1643, 0.9152], ["Ti", 0.669, 0.5997, 0.7302], ["In", 0.6857, 0.0061, 0.6636], ["O", 0.8072, 0.6581, 0.6457], ["O", 0.4948, 0.1578, 0.9126], ["O", 0.3573, 0.3369, 0.9154], ["O", 0.4228, 0.1182, 0.7078], ["O", 0.3696, 0.8629, 0.8065], ["O", 0.4902, 0.9641, 0.7521], ["O", 0.7492, 0.2592, 0.7993], ["O", 0.9854, 0.2132, 0.695], ["O", 0.3145, 0.6593, 0.9595], ["O", 0.1711, 0.1585, 0.8606], ["In", 0.3574, 0.4584, 0.7754], ["O", 0.9988, 0.6547, 0.9109], ["Ti", 0.1711, 0.6791, 0.9376], ["In", 0.9966, 0.7693, 0.7699], ["In", 0.3265, 0.4921, 0.6703], ["O", 0.492, 0.0085, 0.9588], ["O", 0.4772, 0.3896, 0.8612], ["O", 0.5166, 0.0157, 0.6462], ["Ti", 0.3932, 0.9153, 0.8428], ["In", 0.8146, 0.4927, 0.6723], ["O", 0.4624, 0.6782, 0.9002], ["In", 0.3604, 0.1908, 0.8814], ["O", 0.726, 0.5199, 0.91], ["O", 0.0493, 0.0045, 0.7077], ["O", 0.7434, 0.2582, 0.7409], ["O", 0.992, 0.6621, 0.6925]]}, "definitions": "The barrier for holes is the channel's valence edge less the insulator's, and that for electrons is the insulator's conduction edge less the channel's. By our own rule, the glass's valence edge passes over one filled level for every 20 anions, which in oxides usually puts it 0.2 to 0.7 eV under the highest, and with nitrogen can put it further. Its conduction edge passes over up to as many empty levels that are spread over fewer than ten atoms.", "run_times": ["r²SCAN and HSE06 on the channel's crystal (4 atoms): 11 s on 16 vCPUs (Intel Xeon).", "melt, quench and vibrations of the glass with PET-MAD, 6 runs (114 atoms): 1,608 to 2,922 s each on 4 vCPUs (AMD EPYC, Intel Xeon).", "r²SCAN relaxation of the glass in the DFT code, 6 runs (114 atoms): 262 to 987 s each on 16 vCPUs (AMD EPYC, Intel Xeon).", "levels of the glass in the DFT code, once with HSE06 and twice with dielectric-dependent PBE0, 6 runs (114 atoms): 445 to 1,328 s each on 16 vCPUs (AMD EPYC, Intel Xeon).", "melt and quench of the insulator on the channel with PET-MAD, 10 runs (291 atoms): 790 to 1,537 s each on 16 vCPUs (AMD EPYC, Intel Xeon).", "r²SCAN relaxation of the stack in the DFT code, 10 runs (381 atoms): 541 to 957 s each on 16 vCPUs (AMD EPYC, Intel Xeon)."]}